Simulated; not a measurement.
{"material": "amorphous Al₅₀Y₂₄Zr₁₈Ba₈ oxide", "family": "amorphous high-κ oxides", "design": {"base": "Al", "second": "Zr", "second_percent": 18, "third": "Ba", "third_percent": 8, "fourth": "Y", "fourth_percent": 24, "nitrogen": 0}, "nominal_atomic_percent": {"Al": 19.61, "Ba": 3.14, "O": 60.78, "Y": 9.41, "Zr": 7.06}, "method": "One cell of this glass, which learned potentials quenched from the melt and DFT then relaxed. One cell's values scatter about the glass's. Springs kept the hot anions from pairing. So fast a quench leaves more disorder than a real glass has, and the composition may really crystallise or unmix. VASP then calculated the cells in r²SCAN+rVV10 at one k-point, without spin. A cell counts as relaxed if no force is over 0.15 eV/Å. A learned potential proposes how the ions follow a strain or a field, and directions in which it slides are pinned. That can leave one cell's modulus a fifth too high. The moduli are Voigt's averages, an upper bound. Neighbours are counted within 1.32 times the cation's usual distance to its three nearest anions, and their means are over the cations. The mean bond length averages each kind of bond's median. The formation energy is from the elements' crystals and molecules, whose runs had their own cutoff and k-meshes, with no correction. The electrons' responses are plain r²SCAN's. The spectrum is of independent electrons on a finer mesh, with the empty bands raised by HSE06's shift. Tauc's line is fitted where α is 30,000 to 200,000 per cm, and no gap is given where it ends well below the cells' lowest transitions. The index is at 633 nm, from ε∞ in a finite field, with that spectrum's dispersion.", "check_against_measurements": {"summary": "Against measurements on dense films and bulk glasses of oxides and oxynitrides, this method's mean error, and its root-mean-square error in a change, were: density 1% low and 5% (45 cases); Young's modulus 18% low and 21% (29 cases); index 1% high and 3% (34 cases); dielectric constant κ 3% low and 37% (76 cases); Tauc gap 13% low and 23% (31 cases, and 1 with no value). Over amorphous materials of all sorts, they were 1% high and 2% for 50 bond lengths, and 1% high and 13% for 53 coordination numbers. No formation energy or thermal conductivity was compared.", "properties": {"density": {"bar": "met", "least_change_taken_as_resolved": "12%"}, "Young's modulus": {"bar": "missed, with an error in a change of 21% (23% among films), against a bar of 11% and 64% for predicting no change", "least_change_taken_as_resolved": "26%"}, "refractive index": {"bar": "missed, with an error in a change of 4.1% among films, against a bar of 3.5% and 19% for predicting no change", "least_change_taken_as_resolved": "7%"}, "dielectric constant κ": {"bar": "missed, with an error in a change of 37% (45% among films), against a bar of 15% and 90% for predicting no change", "least_change_taken_as_resolved": "57%"}, "Tauc gap": {"bar": "missed, with an error in a change of 23%, against a bar of 9% and 39% for predicting no change", "least_change_taken_as_resolved": "26%"}, "mean bond length": {"bar": "missed, with an error in a change of 2.7% among films, against a bar of 2% and 22% for predicting no change", "least_change_taken_as_resolved": "4%"}, "mean coordination number": {"bar": "missed, with an error in a change of 13% (15% among films), against a bar of 10% and 69% for predicting no change", "least_change_taken_as_resolved": "17%"}}}, "atoms_in_the_cell": {"Al": 19, "Ba": 4, "O": 60, "Y": 9, "Zr": 7}, "density_g_per_cm3": 4.496, "youngs_modulus_gpa": 106.936, "mean_coordination": 5.795, "mean_bond_length_angstrom": 2.182, "formation_energy_ev_per_atom": -3.494, "bulk_modulus_gpa": 95.005, "shear_modulus_gpa": 40.741, "failures": [], "structure_from_the_learned_potential": {"cubic_cell_side_angstrom": 10.863, "positions_angstrom": {"Al": [[5.884, 7.132, 2.818], [4.166, 8.458, 5.041], [4.743, 5.311, 4.703], [2.068, 3.539, 1.26], [7.373, 2.864, 10.63], [8.289, 8.133, 4.492], [5.045, 1.096, 3.605], [7.914, 5.527, 0.192], [9.482, 4.078, 8.675], [1.312, 0.292, 6.522], [9.815, 1.486, 8.521], [10.22, 5.852, 5.965], [1.808, 8.484, 7.959], [10.419, 3.002, 0.473], [2.435, 5.803, 8.963], [3.812, 8.379, 10.432], [9.539, 7.383, 1.903], [2.586, 5.913, 6.267], [6.56, 8.105, 10.704]], "Ba": [[8.109, 0.285, 2.076], [7.498, 4.004, 3.282], [6.218, 7.134, 7.418], [0.615, 10.277, 10.622]], "O": [[8.525, 0.44, 7.411], [10.617, 2.895, 9.563], [8.726, 2.83, 0.907], [10.048, 4.441, 4.868], [4.49, 3.176, 7.931], [6.426, 1.373, 10.642], [0.999, 1.93, 0.928], [0.343, 4.374, 1.35], [0.914, 6.58, 9.539], [6.208, 10.672, 3.854], [9.654, 5.62, 7.638], [5.792, 2.003, 2.326], [0.26, 6.816, 2.595], [2.311, 4.61, 7.561], [4.2, 6.769, 5.589], [2.587, 8.768, 4.327], [2.479, 8.008, 0.942], [2.276, 9.687, 6.78], [1.035, 6.345, 5.469], [10.142, 1.629, 3.245], [0.058, 8.455, 8.084], [5.926, 4.508, 5.689], [9.57, 7.443, 5.501], [0.13, 0.319, 7.873], [3.648, 0.895, 9.86], [5.223, 5.471, 3.017], [1.17, 10.067, 2.484], [9.232, 0.621, 9.965], [6.996, 7.086, 4.161], [5.973, 0.656, 7.686], [2.595, 5.327, 1.897], [8.398, 8.603, 8.351], [9.196, 8.654, 3.07], [5.672, 7.205, 1.063], [3.056, 4.709, 4.935], [2.675, 7.041, 7.621], [8.308, 6.163, 1.771], [10.821, 10.235, 5.452], [5.09, 9.38, 6.219], [3.687, 2.956, 0.65], [3.784, 6.566, 9.989], [7.612, 1.91, 5.321], [7.55, 9.406, 0.329], [3.552, 0.547, 2.732], [2.061, 3.018, 3.015], [6.59, 4.361, 0.373], [7.978, 9.444, 5.603], [10.22, 7.735, 0.307], [9.695, 2.875, 7.347], [2.517, 1.315, 7.457], [2.661, 9.169, 9.328], [4.302, 9.833, 0.744], [9.395, 5.183, 10.138], [2.221, 4.586, 10.369], [4.83, 1.589, 5.271], [5.417, 8.764, 9.468], [7.771, 3.359, 8.961], [4.764, 8.372, 3.345], [1.299, 1.581, 5.203], [7.498, 6.812, 9.917]], "Y": [[1.112, 4.91, 3.615], [7.374, 10.596, 9.338], [3.996, 10.547, 8.017], [0.477, 8.486, 4.227], [3.221, 2.788, 6.039], [6.438, 2.911, 7.167], [4.509, 5.188, 0.764], [9.797, 2.192, 5.358], [2.778, 2.752, 9.182]], "Zr": [[6.643, 0.094, 5.786], [1.206, 6.325, 0.673], [9.676, 7.14, 9.222], [9.583, 9.652, 6.998], [4.616, 1.107, 0.726], [3.164, 9.338, 2.383], [1.17, 1.217, 3.079]]}}, "structure_relaxed_by_dft": {"cubic_cell_side_angstrom": 10.852, "positions_angstrom": {"Al": [[5.885, 7.125, 2.81], [4.159, 8.444, 5.031], [4.709, 5.289, 4.671], [2.073, 3.54, 1.253], [7.357, 2.854, 10.642], [8.275, 8.13, 4.496], [5.028, 1.083, 3.601], [7.91, 5.53, 0.191], [9.48, 4.09, 8.675], [1.325, 0.306, 6.505], [9.801, 1.498, 8.519], [10.202, 5.846, 5.958], [1.81, 8.48, 7.945], [10.41, 2.986, 0.479], [2.444, 5.805, 8.947], [3.815, 8.364, 10.421], [9.52, 7.396, 1.893], [2.579, 5.908, 6.247], [6.564, 8.103, 10.702]], "Ba": [[8.121, 0.28, 2.089], [7.496, 3.976, 3.282], [6.145, 7.119, 7.454], [0.644, 10.28, 10.611]], "O": [[8.516, 0.474, 7.422], [10.607, 2.895, 9.554], [8.716, 2.816, 0.92], [10.029, 4.428, 4.874], [4.521, 3.128, 7.965], [6.413, 1.366, 10.635], [1.01, 1.93, 0.911], [0.338, 4.36, 1.347], [0.924, 6.593, 9.518], [6.185, 10.64, 3.829], [9.647, 5.626, 7.636], [5.78, 2.007, 2.335], [0.242, 6.808, 2.587], [2.348, 4.605, 7.549], [4.185, 6.748, 5.566], [2.579, 8.769, 4.325], [2.487, 7.982, 0.931], [2.28, 9.688, 6.772], [1.023, 6.34, 5.464], [10.147, 1.644, 3.248], [0.059, 8.46, 8.061], [5.839, 4.421, 5.665], [9.556, 7.436, 5.495], [0.132, 0.346, 7.845], [3.597, 0.877, 9.877], [5.217, 5.467, 3.0], [1.162, 10.055, 2.474], [9.242, 0.62, 9.97], [6.975, 7.086, 4.175], [5.976, 0.646, 7.683], [2.587, 5.322, 1.891], [8.382, 8.623, 8.337], [9.181, 8.658, 3.071], [5.659, 7.208, 1.055], [3.023, 4.699, 4.911], [2.68, 7.039, 7.6], [8.283, 6.18, 1.769], [10.816, 10.251, 5.437], [5.091, 9.349, 6.218], [3.693, 2.963, 0.645], [3.81, 6.556, 9.951], [7.606, 1.892, 5.298], [7.559, 9.395, 0.346], [3.54, 0.544, 2.722], [2.073, 3.017, 2.998], [6.592, 4.361, 0.379], [8.001, 9.468, 5.579], [10.209, 7.739, 0.299], [9.664, 2.895, 7.34], [2.52, 1.329, 7.449], [2.664, 9.152, 9.316], [4.292, 9.816, 0.739], [9.399, 5.19, 10.136], [2.206, 4.591, 10.355], [4.815, 1.523, 5.281], [5.423, 8.768, 9.467], [7.779, 3.349, 8.981], [4.75, 8.353, 3.335], [1.336, 1.588, 5.189], [7.499, 6.815, 9.904]], "Y": [[1.082, 4.889, 3.606], [7.375, 10.586, 9.335], [3.995, 10.554, 8.021], [0.47, 8.482, 4.221], [3.275, 2.811, 6.061], [6.473, 2.884, 7.171], [4.505, 5.183, 0.766], [9.794, 2.153, 5.37], [2.762, 2.747, 9.185]], "Zr": [[6.61, 0.08, 5.767], [1.192, 6.316, 0.672], [9.668, 7.148, 9.205], [9.577, 9.673, 6.995], [4.604, 1.107, 0.732], [3.156, 9.316, 2.374], [1.191, 1.218, 3.081]]}}, "run_times": ["melt and quench on the learned potential PET-MAD-S 1.6 (with VASP's single points, to correct its pressure), 6 runs (97 to 102 atoms): 5,215 to 8,200 s each on 4 vCPUs (AMD EPYC).", "r²SCAN+rVV10 relaxation in VASP, 6 runs (97 to 102 atoms): 290 to 2,021 s each on 16 vCPUs (AMD EPYC, Intel Xeon).", "r²SCAN response to a field in VASP, 4 runs (97 to 102 atoms): 1,228 to 2,127 s each on 16 vCPUs (AMD EPYC, Intel Xeon).", "r²SCAN+rVV10 force constants in VASP, 4 runs (97 to 102 atoms): 372 to 768 s each on 16 vCPUs (AMD EPYC).", "r²SCAN+rVV10 elastic constants in VASP, 6 runs (97 to 102 atoms): 662 to 1,383 s each on 16 vCPUs (AMD EPYC, Intel Xeon).", "HSE06 levels in VASP, 4 runs (97 to 102 atoms): 291 to 417 s each on 16 vCPUs (AMD EPYC).", "r²SCAN optical spectrum in VASP, 4 runs (97 to 102 atoms): 522 to 1,052 s each on 16 vCPUs (AMD EPYC, Intel Xeon)."]}